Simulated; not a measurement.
{"formula": "Ba3ThSe7", "space_group": "Imm2", "property": "band gap under pressure", "method": {"name": "r²SCAN+rVV10, from cells of slightly less and more volume with the shape and atoms relaxed, at 0 K", "program": "dft", "known_error": "In our tests of r²SCAN on nine mostly stiff crystals without moments, the gap's dE/d ln V was on average 1.0 eV from the measured one and its dE/dP 7 meV per GPa, though a soft crystal's error per GPa can be many times that."}, "notes": ["The slopes leave out spin–orbit coupling, which can change them.", "The remaining notes are on the crystal's structure and ground state.", "The gap in r²SCAN+rVV10 is typically 20 to 30% too narrow, by our tests."], "structure": {"cell": {"a": 5.825, "b": 12.484, "c": 9.534}, "sites": [["Ba", "2a", 0, 0, 0], ["Ba", "4d", 0, 0.2605, 0.2917], ["Th", "2b", 0, 0.5, 0.9072], ["Se", "2a", 0, 0, 0.3493], ["Se", "4c", 0.2955, 0, 0.699], ["Se", "4d", 0, 0.2664, 0.9479], ["Se", "4d", 0, 0.4046, 0.6113]], "relaxed_in": "r²SCAN+rVV10", "starting_structure": "a calculated one from the Materials Project"}, "values": {"gap_slope_with_pressure_meV_per_GPa": -56.9, "gap_slope_with_log_volume_eV": 2.5, "least_direct_gap_slope_with_log_volume_eV": 2.5, "hydrostatic_bulk_modulus_GPa": 43.8}, "ground_state": {"method": "r²SCAN+rVV10", "program": "dft", "energy_above_hull_meV_per_atom": 0, "band_gap_eV": 1.18, "band_gap_with_spin_orbit_eV": 1.14, "magnetic_order": "none"}, "notes_on_the_results": {"notes": ["With 2% less and more volume (steps of 0.02 in ln V), and the shape and atoms relaxed, the pressure changes by +0.92 and −0.84 GPa, which is a bulk modulus of 43.8 GPa. Each 1% of volume changes a by 0.31%, b by 0.36% and c by 0.33%.", "The r²SCAN+rVV10 gap changes by −51 meV when squeezed and by +49 meV when stretched, so dE/d ln V is 2.50 eV and dE/dP is −56.9 meV per GPa.", "The least direct gap changes by −51 meV when squeezed and by +49 meV when stretched, so its dE/d ln V is 2.50 eV and its dE/dP is −57.1 meV per GPa."]}, "run_times": {"this_property": ["r²SCAN+rVV10 relaxation in a fixed cell, 6 runs (11 atoms, 135 k-points): from 16 s (1 step) to 66 s (6 steps) on 16 vCPUs (AMD EPYC), summing to 3.9 min.", "r²SCAN+rVV10 single point with band energies, 3 runs (11 atoms, 32 k-points, bands at 40 k-points): 12 to 14 s each on 16 vCPUs (AMD EPYC), summing to 39 s.", "Together these used 72 vCPU-minutes."]}}